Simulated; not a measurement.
{"formula": "SrRh", "space_group": "P6_3/mmc", "property": "orbital make-up of the electronic states", "method": {"name": "r²SCAN, with Löwdin's projections of the states", "program": "our DFT code", "known_error": "In our tests on 61 crystals, our DFT code and VASP agreed within 0.05 eV on a centre and 1 point on a share nine times in ten, but another choice of orbitals often changes a share by 10 to 60% of itself, and typically moves a centre by 0.1 eV, or by 0.3 for an early metal's d and 0.7 for a metal's p."}, "notes": ["Our DFT code projects the states on free atoms' orbitals, made orthogonal by Löwdin's method, and our own script averages over energy, so counts and shares are approximate.", "A shell's centre is the mean energy of the middle 80% of its filled states, over all its element's atoms, and its marks are the means around their 10% and 90% points. Its count includes its share of the bonds, so a formally empty shell has one too.", "Energies are from the Fermi level, and states are counted down to −12 eV. A shell may have gaps between its marks, so its centre is a mean and needn't be a level. Weight in a distant band can pull a mark far out, and the centre too.", "Densities of states are of both spins, and are converged to about 5%, except beside narrow peaks and in dips. Those at the Fermi level are averaged over about 0.1 eV, so beside a steep edge they take in its tail.", "The rest of the states lies in shells that aren't named, such as most elements' outer s, or in no orbital, as between the atoms. Most metals' empty p shells aren't projected on, so their neighbours' counts and shares take in part of that weight.", "The empty d shell of Sr is projected on for the shares, and not for the counts.", "The d shell of Sr is wide enough to take in part of the neighbours' states, so its weight at the Fermi level can be too high."], "values": {"filled_shells": {"Rh 4d": {"electrons_per_atom": 8.7, "centre_eV": -2.12, "lower_mark_eV": -3.8, "upper_mark_eV": -1.0}}, "states_at_the_fermi_level_per_eV_per_atom": 0.35, "mean_states_per_eV_per_atom_in_ranges_from_the_fermi_level": {"−1.5 to 0 eV": 1.19, "−0.3 to 0 eV": 0.37, "0 to 0.3 eV": 0.37, "0 to 1.5 eV": 0.6}, "shares_at_the_fermi_level_percent": {"Rh 4d": 60, "Sr 4d": 23, "the rest": 17}, "states_at_the_fermi_level_per_eV_per_atom_of_its_element": {"Sr 4d": 0.16, "Rh 4d": 0.42}}, "structure": {"cell": {"a": 5.108, "c": 4.838}, "sites": [["Sr", "2c", "1/3", "2/3", 0.25], ["Rh", "2a", 0, 0, 0]], "relaxed_in": "r²SCAN", "starting_structure": "a calculated one from the Alexandria database"}, "ground_state": {"method": "r²SCAN", "program": "our DFT code", "energy_above_hull_meV_per_atom": 4, "magnetic_order": "none"}, "notes_on_the_results": {"notes": ["Within 1.5 eV of the Fermi level the density of states, per eV and atom and averaged over about 0.1 eV, is highest (2.59) at −1.35 eV. It stays above half of that from −2.48 to −0.98 eV, which reaches beyond those 1.5 eV. Within 1.5 eV of the Fermi level it is lowest (0.35) at the Fermi level."]}, "run_times": {"this_property": ["Our DFT code, r²SCAN single point with density of states, 2 runs (4 atoms, 8×8×8 k-mesh, 3,150-point k-mesh for the density of states): 20 to 21 s each on 4 vCPUs (AMD EPYC).", "Of these, the runs added for the analysis of the shells (methods run: r²SCAN) used 80 vCPU-seconds.", "Of these, the runs added for the analysis of the Fermi level (methods run: r²SCAN) used 84 vCPU-seconds.", "A calculation may also rest on runs that weren't added for it."]}}